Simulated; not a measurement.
{"formula": "Ba2PuZrO6", "space_group": "Fm-3m", "property": "Bader charges", "method": {"name": "r²SCAN+U (U = 1 eV on Pu), with Bader's analysis of the density", "program": "our DFT code", "known_error": "In our tests on over 100 crystals, our DFT code's and VASP's mean charges of an element differed by 0.01 e in the median, and by about 0.3 e at most, in perchlorates, where our DFT code's match a calculation with all the electrons."}, "notes": ["A Bader charge is not an oxidation state: in a salt it's usually smaller, and in an alloy it also counts how the atoms share the space.", "Our own script averages the atoms' charges, and gives any maximum of the density on a bond between two like atoms of a non-metal or metalloid to those atoms.", "The values leave out spin–orbit coupling.", "The remaining notes are on the crystal's structure and ground state.", "With spin–orbit coupling a gap in r²SCAN+U is usually too narrow, so it needn't be nearer the real one than the gap without.", "r²SCAN+U can choose the wrong magnetic order, or give one to a crystal that really has none."], "caution": "The crystal's structure or ground state is in some doubt; see the notes after the results.", "structure": {"cell": {"a": 8.622}, "sites": [["Ba", "8c", 0.25, 0.25, 0.25], ["Pu", "4a", 0, 0, 0], ["Zr", "4b", 0.5, 0.5, 0.5], ["O", "24e", 0.2569, 0, 0]], "relaxed_in": "r²SCAN+U (U = 1 eV on Pu)", "starting_structure": "a calculated one from the Open Quantum Materials Database"}, "values": {"mean_charges_e": {"Ba": 1.59, "Pu": 2.4, "Zr": 2.64, "O": -1.37}, "mean_basin_volumes_Å3": {"Ba": 23.9, "Pu": 15.3, "Zr": 9.9, "O": 14.5}}, "ground_state": {"method": "r²SCAN+U", "program": "our DFT code", "energy_above_hull_meV_per_atom": 24, "magnetic_order": "antiferromagnetic"}, "notes_on_the_results": {"notes": ["The remaining notes are on the crystal's structure and ground state.", "The ground state's moments on plutonium are the spins alone, without the orbital moments that spin–orbit coupling brings. The real moments on plutonium, and their order, may be quite different, or they may vanish.", "An order of the f orbitals strains the crystal by up to 0.6% and shifts atoms by up to 0.04 Å, which is averaged out in the structure that is given."]}, "run_times": {"this_property": ["Our DFT code, r²SCAN+U single point with Bader charges (20 atoms, 108 k-points, spin-polarised): 55 s on 16 vCPUs (Intel Xeon)."]}}